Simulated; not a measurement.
{"formula": "Na5Gd4Si4O16F", "space_group": "I-4", "property": "dielectric response", "method": {"name": "r²SCAN finite displacements for the vibrations and the Born charges, by forces and Berry phases, and HSE06 perturbation theory for the electronic permittivity, at 0 K, in its magnetic order", "program": "dft", "known_error": "In our tests of this method on magnetic insulators in which HSE06 gave a value, most of them with a U, the electronic permittivity was typically 5% from the measured one (12 crystals, whose mean errors reached 10%), and the static one typically 7% (15, many measured at room temperature, whose mean errors reached 21%)."}, "notes": ["Perturbation theory here doesn't take r²SCAN with spin, so the electronic permittivity is HSE06's, on the same structure.", "The indices and the reflectance, at normal incidence, hold well below the gap and above the vibrations, and the polarisability is by Clausius and Mossotti's relation. A single permittivity is a mean over directions, and the single index and the reflectance follow from the mean electronic permittivity. The principal indices are listed lowest first, and the birefringence is their spread.", "Tensors have x along a and y in the plane of a and b, and a Born tensor is that of the atom at its site's listed position, with a row for each direction of the field. An element's sites are numbered in the structure's order.", "The listed frequencies are harmonic, at Γ and transverse, with each degenerate set given once. Stability away from Γ wasn't calculated.", "The static permittivity is for a cell that keeps its shape, so it leaves out any part from a piezoelectric strain.", "The remaining notes are on the crystal's structure and ground state.", "The gap in r²SCAN is typically 20 to 30% too narrow, by our tests.", "r²SCAN can choose the wrong magnetic order, or give one to a crystal that really has none."], "caution": "The crystal's structure or ground state is in some doubt; see the notes after the results.", "structure": {"cell": {"a": 11.689, "c": 5.439}, "sites": [["Na", "2a", 0, 0, 0], ["Na", "8g", 0.0889, 0.3943, 0.4875], ["Gd", "8g", 0.1159, 0.8169, 0.4768], ["Si", "8g", 0.1031, 0.2474, 0.9893], ["O", "8g", 0.0345, 0.2101, 0.7413], ["O", "8g", 0.0482, 0.1851, 0.2287], ["O", "8g", 0.1079, 0.386, 0.0217], ["O", "8g", 0.2032, 0.7658, 0.062], ["F", "2b", 0, 0, 0.5]], "relaxed_in": "r²SCAN", "starting_structure": "a calculated one from the Materials Project"}, "values": {"static_permittivity": 12.0, "electronic_permittivity": 2.92, "ionic_permittivity": 9.09, "refractive_index": 1.71, "principal_refractive_indices": [1.707, 1.707, 1.717], "birefringence": 0.01, "reflectance_below_the_gap": 0.069, "electronic_polarisability_Å3_per_formula_unit": 34.7, "static_permittivity_tensor": [[10.2, 0, 0], [0, 10.2, 0], [0, 0, 15.7]], "electronic_permittivity_tensor": [[2.91, 0, 0], [0, 2.91, 0], [0, 0, 2.95]], "born_charges_e": [{"site": "Na1", "mean": 1.13, "tensor": [[1.12, 0.01, 0], [-0.01, 1.12, 0], [0, 0, 1.15]]}, {"site": "Na2", "mean": 1.14, "tensor": [[1.16, 0.06, 0], [0.08, 1.18, 0.01], [-0.01, 0.01, 1.07]]}, {"site": "Gd", "mean": 3.78, "tensor": [[4.18, -0.19, -0.18], [-0.18, 3.53, 0.01], [-0.06, -0.05, 3.63]]}, {"site": "Si", "mean": 2.95, "tensor": [[2.77, 0.49, -0.03], [0.42, 2.65, 0.09], [-0.1, -0.01, 3.44]]}, {"site": "O1", "mean": -2.04, "tensor": [[-2.36, -0.04, -0.57], [-0.07, -1.33, -0.44], [-0.53, -0.43, -2.45]]}, {"site": "O2", "mean": -2.02, "tensor": [[-2.21, -0.14, 0.39], [-0.09, -1.36, 0.44], [0.41, 0.48, -2.48]]}, {"site": "O3", "mean": -1.79, "tensor": [[-1.92, -0.18, -0.01], [-0.15, -2.1, -0.09], [0.01, -0.11, -1.35]]}, {"site": "O4", "mean": -1.95, "tensor": [[-1.88, 0.3, 0.35], [0.25, -2.04, 0.02], [0.38, -0.01, -1.93]]}, {"site": "F", "mean": -1.42, "tensor": [[-1.69, -0.05, 0], [0.05, -1.69, 0], [0, 0, -0.89]]}], "infrared_active_frequencies_cm-1": [76, 81, 100, 108, 113, 125, 130, 147, 151, 164, 169, 170, 188, 192, 204, 212, 217, 221, 226, 227, 256, 267, 271, 295, 308, 313, 374, 386, 405, 434, 491, 501, 515, 530, 560, 560, 850, 857, 894, 902, 924, 924, 956, 965], "permittivity_that_each_adds": [0.53, 0.07, 1.3, 0.11, 0.08, 0.01, 0.01, 0.27, 0.03, 0.73, 0.36, 0.06, 1.41, 0.02, 0.6, 0.07, 1.18, 0.05, 0.08, 0.15, 0.16, 0.06, 0.72, 0.08, 0.04, 0.01, 0.0, 0.0, 0.0, 0.01, 0.01, 0.27, 0.05, 0.05, 0.0, 0.01, 0.0, 0.04, 0.13, 0.01, 0.01, 0.21, 0.1, 0.0], "other_optical_frequencies_cm-1": [97, 106, 117, 148, 155, 170, 176, 211, 223, 237, 255, 301, 380, 408, 496, 513, 538, 847, 900, 918, 967], "highest_polar_longitudinal_frequency_cm-1": 1036}, "ground_state": {"method": "r²SCAN", "program": "dft", "energy_above_hull_meV_per_atom": 0, "magnetic_order": "antiferromagnetic", "kind_of_order_is_decided_in_this_method": false}, "notes_on_the_results": {"notes": ["Of the 9.09 that the ions add to the mean permittivity, 1.41 comes from the vibration at 188 cm⁻¹ (kinetic energy 67% O and 21% Gd), 1.30 from that at 100 cm⁻¹ (88% Na) and 1.18 from that at 217 cm⁻¹ (55% O, 24% Na and 15% Si). The lowest vibration that adds 0.1 or more is at 76 cm⁻¹ (60% Na, 19% Gd and 13% O), and adds 0.53. The polar vibrations' mean frequency, weighted by what each adds and taken over inverse squares, is 149 cm⁻¹.", "The lowest optical vibration's kinetic energy is 60% Na, 19% Gd and 13% O, and the highest one's 58% O and 42% Si.", "For comparison, the crystal was relaxed again and calculated wholly in PBEsol. Its volume there is 0.7% smaller. Its gap on the k-mesh is then 3.69 eV. That gives a mean electronic permittivity of 3.32 and a static one of 12.9, with the lowest vibration at 79 cm⁻¹. That relaxation, and any run in PBEsol with phonons or Berry phases, count in this record's times, but not in its values.", "The remaining notes are on the crystal's structure and ground state.", "The magnetic order is undecided, since the lowest states are too close to rank with confidence."]}, "run_times": {"this_property": ["r²SCAN finite-difference Γ-point phonons with their ground state (30 atoms, 24 k-points, spin-polarised): 18 min on 16 vCPUs (AMD EPYC).", "r²SCAN single point with Berry-phase polarisation, 47 runs (30 atoms, 5×5×5 k-mesh, spin-polarised): 49 s to 2.3 min each on 16 vCPUs, summing to 61 min.", "HSE06 single point (30 atoms, 3×3×3 k-mesh, spin-polarised): 91 s on 16 vCPUs (AMD EPYC).", "HSE06 DFPT permittivity and Born charges with their ground state (30 atoms, 3×3×3 k-mesh, further k-points of its own for the field's response, spin-polarised): 12 min on 32 vCPUs (AMD EPYC).", "PBEsol single point (30 atoms, 24 k-points, spin-polarised): 29 s on 4 vCPUs (AMD EPYC).", "PBEsol single point (30 atoms, 160 k-points, spin-polarised): 47 s on 16 vCPUs (AMD EPYC).", "PBEsol relaxation (30 atoms, 24 k-points, spin-polarised, 5 steps): 21 s on 16 vCPUs (AMD EPYC).", "PBEsol single point with band energies, 3 runs (30 atoms, 160 k-points, spin-polarised): from 61 s (bands at 42 k-points) to 66 s (bands at 64 k-points) on 16 vCPUs (AMD EPYC), summing to 3.1 min.", "PBEsol DFPT Γ-point phonons, permittivity and Born charges with their ground state (30 atoms, 24 k-points, further k-points of its own for the field's response, spin-polarised): 3.2 min on 16 vCPUs (AMD EPYC).", "Together these used 30 vCPU-hours."]}}